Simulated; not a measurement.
{"formula": "RbI", "space_group": "Fm-3m", "property": "the optical frequencies, with the atoms that move in each", "method": {"name": "lattice dynamics at Γ, starting from the crystal as relaxed in BEEF-vdW", "program": "VASP 6.6.1", "run_in": "BEEF-vdW", "as_run": ["VASP calculated the vibrations at Γ from displacements in BEEF-vdW, for the relaxed crystal."], "in_general": "The harmonic frequencies at the zone centre of the primitive cell are calculated in the ground state's own method and magnetic order, for a metal or an insulator. They leave out the longitudinal shift, anharmonicity and the rest of the zone, so they can't show that a crystal is stable. Against 15 or more crystals' measurements, r²SCAN's and HSE06's highest frequency was typically 2 or 3% off, more if soft. Our DFT code gives the force constants, or VASP the forces on displaced atoms, from which our own scripts take them. The scripts impose the crystal's symmetry and the acoustic sum rule, and find the modes."}, "notes": ["VASP calculated the vibrations at Γ from displacements in BEEF-vdW, for the relaxed crystal."], "values": {"lowest_optical_vibration_at_Γ_in_cm⁻¹": 68, "highest_vibration_at_Γ_without_the_longitudinal_shift_in_cm⁻¹": 68}, "structure": {"cell": {"a": 7.563}, "sites": [["Rb", "4a", 0, 0, 0], ["I", "4b", 0.5, 0.5, 0.5]], "relaxed_in": "BEEF-vdW", "starting_structure": "a measured one from the Crystallography Open Database"}, "notes_on_the_results": {"notes": ["Optical vibrations at Γ in cm⁻¹: 68 (×3). Its kinetic energy is 60% Rb and 40% I. In a polar crystal these are the transverse frequencies.", "Each element's frequency in cm⁻¹, if one of its atoms moved in every primitive cell, all in step, with the other atoms held, as a root mean square over sites and directions: Rb 53 and I 43. The root mean square of all the frequencies at Γ, with the three acoustic ones as zero, is 48 cm⁻¹."]}, "run_times": {"this_calculation": ["VASP, BEEF-vdW forces in one displaced cell for Γ phonons, 2 runs (2 atoms, 5×5×5 k-mesh): 46 to 49 s each on 16 vCPUs (AMD EPYC)."]}}